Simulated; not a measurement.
{"material": "In(101) on WSi₂(110) (molybdenum disilicide structure)", "family": "metal films on silicides and a germanide", "design": {"metal": "In(101)", "substrate": "WSi2(110)"}, "interface": "In(101) on WSi₂(110) (molybdenum disilicide structure)", "metal_structure": "body-centred tetragonal", "model": "A clean film on a clean face, at 0 K. It is strained to a common cell with at least six of its atoms to a layer, and never to a smaller one or a multiple of that, even where the two lattices match, so it usually meets the face at many different sites. The work of adhesion is the work to part them, or twice the metal's surface energy if that is less. The contact angle follows from it by the Young–Dupré equation.", "method": "r²SCAN+rVV10 with PAW at 450 eV, in the DFT code. The learned potential PET-MAD searched for the face's reconstruction and the film's placing, and DFT relaxed the lowest that it found, with the ceramic's lower half held and the film's outer layers rigid. There is no dipole correction. Each material's crystal and surface energy, and an insulator's band edges, were calculated once beforehand, and aren't among this design's timed runs.", "check_against_measurements": {"summary": "No measurement of wetting was found for these crystals, so the values are unchecked. On insulating oxides and halides, the same method's changes were 0.73 J/m² off, against 0.84 for predicting none.", "properties": {}}, "work_of_adhesion_J_per_m2": 1.03, "work_to_part_J_per_m2": 1.77, "work_to_part_before_sides_relax_J_per_m2": 2.01, "work_to_part_by_PET_MAD_J_per_m2": 1.55, "given_back_as_sides_relax_J_per_m2": {"film": 0.18, "ceramic": 0.06}, "contact_angle_degrees": 0, "metal_surface_energy_J_per_m2": 0.52, "ceramic_surface_energy_mean_of_both_faces_J_per_m2": 2.69, "first_layer_above_highest_ceramic_atom_angstrom": 2.42, "first_layer_to_nearest_ceramic_atom": {"In–W": {"least_angstrom": 2.87, "mean_angstrom": 3.07, "film_atoms": 13, "film_atoms_near_the_least": 8, "near_means_within_angstrom": 0.35}, "In–Si": {"least_angstrom": 2.64, "mean_angstrom": 2.84, "film_atoms": 13, "film_atoms_near_the_least": 9, "near_means_within_angstrom": 0.35}}, "in_the_top_angstrom_of_a_cell_of_the_bare_face": "2 Si and 1 W", "area_angstrom2": 123.7, "film_principal_strains": [0.023, -0.021], "angle_as_laid_between_film_shortest_in_plane_bond_and_face_shortest_repeat_degrees": 27.2, "k_mesh": [3, 3, 1], "crystals": ["WSi₂ is indexed in I4/mmm, with a = 3.205 Å, c = 7.796 Å, as DFT relaxed it. It started from the Crystallography Open Database's entry 1532195, which PET-MAD relaxed first."], "structure_relaxed_by_PET_MAD": {"cell_angstrom": [[8.969, 7.838, 0.0], [-11.297, 3.919, 0.0], [0.0, 0.0, 28.784]], "elements": ["W", "W", "W", "W", "W", "W", "W", "Si", "Si", "Si", "Si", "Si", "Si", "Si", "Si", "Si", "Si", "Si", "Si", "Si", "Si", "W", "W", "W", "W", "W", "W", "W", "Si", "Si", "Si", "Si", "Si", "Si", "Si", "Si", "Si", "Si", "Si", "Si", "Si", "Si", "W", "W", "W", "W", "W", "W", "W", "Si", "Si", "Si", "Si", "Si", "Si", "Si", "Si", "Si", "Si", "Si", "Si", "Si", "Si", "W", "W", "W", "W", "W", "W", "W", "Si", "Si", "Si", "Si", "Si", "Si", "Si", "Si", "Si", "Si", "Si", "Si", "Si", "Si", "In", "In", "In", "In", "In", "In", "In", "In", "In", "In", "In", "In", "In", "In", "In", "In", "In", "In", "In", "In", "In", "In", "In", "In", "In", "In", "In", "In", "In", "In", "In", "In", "In", "In", "In", "In", "In", "In", "In", "In", "In", "In", "In", "In", "In", "In", "In", "In", "In", "In", "In", "In"], "positions_angstrom": [[-3.418, 5.877, 5.678], [-1.188, 9.796, 5.678], [1.091, 5.877, 5.678], [3.321, 9.796, 5.678], [-7.927, 5.877, 5.678], [5.6, 5.877, 5.678], [-1.139, 1.958, 5.678], [-1.136, 7.204, 5.501], [-7.875, 3.285, 5.501], [3.372, 7.204, 5.501], [-3.366, 3.285, 5.501], [-5.645, 7.204, 5.501], [7.881, 7.204, 5.501], [1.142, 3.285, 5.501], [-5.7, 4.55, 5.5], [-3.47, 8.469, 5.5], [-1.191, 4.55, 5.5], [1.039, 8.469, 5.5], [-10.209, 4.55, 5.5], [3.318, 4.55, 5.5], [5.548, 8.469, 5.5], [-6.788, 3.919, 7.82], [-4.558, 7.838, 7.82], [-2.279, 3.919, 7.82], [-0.049, 7.838, 7.82], [0.0, 0.0, 7.82], [2.23, 3.919, 7.82], [4.46, 7.838, 7.82], [-4.531, 5.231, 7.82], [-2.301, 9.15, 7.82], [-0.023, 5.231, 7.82], [2.208, 9.15, 7.82], [-9.04, 5.231, 7.82], [4.486, 5.231, 7.82], [-2.253, 1.312, 7.82], [-2.305, 6.526, 7.82], [-0.075, 10.444, 7.82], [2.204, 6.526, 7.82], [-4.535, 2.607, 7.82], [-6.814, 6.526, 7.82], [6.713, 6.526, 7.82], [-0.026, 2.607, 7.82], [-3.409, 5.869, 10.052], [-1.197, 9.806, 10.054], [1.096, 5.876, 10.058], [-5.645, 1.958, 10.076], [-7.929, 5.878, 10.078], [5.596, 5.88, 10.058], [-1.137, 1.959, 10.068], [-1.156, 7.194, 10.048], [-7.903, 3.273, 10.075], [3.35, 7.187, 10.082], [-3.389, 3.268, 10.088], [-5.674, 7.179, 10.066], [7.849, 7.189, 10.071], [1.12, 3.271, 10.086], [-5.671, 4.561, 10.077], [-3.447, 8.478, 10.05], [-1.156, 4.564, 10.071], [1.07, 8.492, 10.069], [-10.184, 4.566, 10.092], [3.343, 4.565, 10.084], [5.574, 8.482, 10.087], [-6.788, 3.916, 12.319], [-4.548, 7.803, 12.257], [-2.262, 3.933, 12.31], [-0.057, 7.865, 12.259], [-2.344, 11.738, 12.318], [2.234, 3.921, 12.331], [4.46, 7.831, 12.329], [-4.521, 5.214, 12.313], [-2.338, 9.114, 12.275], [-0.035, 5.278, 12.307], [2.185, 9.149, 12.335], [-9.039, 5.216, 12.354], [4.522, 5.188, 12.309], [-2.258, 1.336, 12.318], [-2.263, 6.554, 12.274], [-0.083, 10.456, 12.314], [2.173, 6.563, 12.31], [-4.532, 2.618, 12.352], [-6.787, 6.521, 12.337], [6.728, 6.47, 12.308], [-0.02, 2.581, 12.32], [-2.062, 15.884, 14.833], [0.784, 14.435, 14.88], [3.272, 12.705, 14.985], [-4.96, 14.654, 14.984], [-1.88, 12.782, 14.985], [1.107, 10.742, 14.983], [-7.666, 12.979, 14.884], [-4.783, 11.558, 14.823], [-1.609, 9.63, 14.79], [-10.81, 11.144, 14.981], [1.031, 17.637, 14.791], [3.9, 16.312, 14.974], [-5.34, 17.806, 14.784], [0.853, 14.448, 17.869], [3.722, 12.53, 17.937], [-4.776, 14.724, 17.921], [-2.09, 12.833, 17.918], [0.72, 11.156, 17.939], [-7.726, 13.173, 17.861], [-4.978, 11.322, 17.87], [-2.233, 9.52, 17.758], [0.574, 7.841, 17.89], [-7.919, 9.89, 17.86], [-5.116, 7.979, 17.889], [6.674, 14.106, 17.724], [-1.892, 16.268, 17.867], [-0.219, 16.618, 20.585], [2.567, 14.809, 20.585], [5.353, 13.0, 20.585], [-3.158, 15.11, 20.585], [-0.372, 13.302, 20.585], [2.414, 11.493, 20.585], [-6.097, 13.603, 20.585], [-3.311, 11.794, 20.585], [-0.525, 9.986, 20.585], [-9.035, 12.096, 20.585], [-6.25, 10.287, 20.585], [-3.464, 8.478, 20.585], [-3.005, 18.426, 20.585], [-1.164, 14.844, 23.284], [1.621, 13.035, 23.284], [-6.889, 15.145, 23.284], [-4.103, 13.337, 23.284], [-1.317, 11.528, 23.284], [1.469, 9.719, 23.284], [-7.042, 11.829, 23.284], [-4.256, 10.021, 23.284], [-1.47, 8.212, 23.284], [-9.981, 10.322, 23.284], [1.774, 16.351, 23.284], [4.56, 14.542, 23.284], [-3.95, 16.652, 23.284]]}, "structure_relaxed_by_DFT": {"cell_angstrom": [[8.969, 7.838, 0.0], [-11.297, 3.919, 0.0], [0.0, 0.0, 28.784]], "elements": ["W", "W", "W", "W", "W", "W", "W", "Si", "Si", "Si", "Si", "Si", "Si", "Si", "Si", "Si", "Si", "Si", "Si", "Si", "Si", "W", "W", "W", "W", "W", "W", "W", "Si", "Si", "Si", "Si", "Si", "Si", "Si", "Si", "Si", "Si", "Si", "Si", "Si", "Si", "W", "W", "W", "W", "W", "W", "W", "Si", "Si", "Si", "Si", "Si", "Si", "Si", "Si", "Si", "Si", "Si", "Si", "Si", "Si", "W", "W", "W", "W", "W", "W", "W", "Si", "Si", "Si", "Si", "Si", "Si", "Si", "Si", "Si", "Si", "Si", "Si", "Si", "Si", "In", "In", "In", "In", "In", "In", "In", "In", "In", "In", "In", "In", "In", "In", "In", "In", "In", "In", "In", "In", "In", "In", "In", "In", "In", "In", "In", "In", "In", "In", "In", "In", "In", "In", "In", "In", "In", "In", "In", "In", "In", "In", "In", "In", "In", "In", "In", "In", "In", "In", "In", "In"], "positions_angstrom": [[-3.418, 5.877, 5.678], [-1.188, 9.796, 5.678], [1.091, 5.877, 5.678], [3.321, 9.796, 5.678], [-7.927, 5.877, 5.678], [5.6, 5.877, 5.678], [-1.139, 1.958, 5.678], [-1.136, 7.204, 5.501], [-7.875, 3.285, 5.501], [3.372, 7.204, 5.501], [-3.366, 3.285, 5.501], [-5.645, 7.204, 5.501], [7.881, 7.204, 5.501], [1.142, 3.285, 5.501], [-5.7, 4.55, 5.5], [-3.47, 8.469, 5.5], [-1.191, 4.55, 5.5], [1.039, 8.469, 5.5], [-10.209, 4.55, 5.5], [3.318, 4.55, 5.5], [5.548, 8.469, 5.5], [-6.788, 3.919, 7.82], [-4.558, 7.838, 7.82], [-2.279, 3.919, 7.82], [-0.049, 7.838, 7.82], [0.0, 0.0, 7.82], [2.23, 3.919, 7.82], [4.46, 7.838, 7.82], [-4.531, 5.231, 7.82], [-2.301, 9.15, 7.82], [-0.023, 5.231, 7.82], [2.208, 9.15, 7.82], [-9.04, 5.231, 7.82], [4.486, 5.231, 7.82], [-2.253, 1.312, 7.82], [-2.305, 6.526, 7.82], [-0.075, 10.444, 7.82], [2.204, 6.526, 7.82], [-4.535, 2.607, 7.82], [-6.814, 6.526, 7.82], [6.713, 6.526, 7.82], [-0.026, 2.607, 7.82], [-3.411, 5.87, 10.06], [-1.196, 9.81, 10.061], [1.091, 5.884, 10.06], [-5.643, 1.959, 10.083], [-7.932, 5.882, 10.083], [5.599, 5.876, 10.062], [-1.14, 1.961, 10.075], [-1.169, 7.189, 10.062], [-7.911, 3.272, 10.112], [3.344, 7.184, 10.114], [-3.399, 3.262, 10.116], [-5.688, 7.173, 10.081], [7.837, 7.192, 10.101], [1.106, 3.272, 10.117], [-5.664, 4.569, 10.112], [-3.439, 8.49, 10.064], [-1.146, 4.569, 10.097], [1.082, 8.506, 10.08], [-10.175, 4.579, 10.122], [3.347, 4.578, 10.112], [5.584, 8.487, 10.12], [-6.785, 3.92, 12.307], [-4.548, 7.797, 12.213], [-2.258, 3.952, 12.286], [-0.062, 7.882, 12.21], [-2.342, 11.734, 12.294], [2.223, 3.941, 12.297], [4.462, 7.825, 12.304], [-4.523, 5.21, 12.383], [-2.344, 9.117, 12.31], [-0.048, 5.312, 12.365], [2.184, 9.145, 12.382], [-9.039, 5.217, 12.426], [4.52, 5.19, 12.368], [-2.259, 1.347, 12.393], [-2.263, 6.566, 12.306], [-0.079, 10.468, 12.386], [2.166, 6.571, 12.368], [-4.527, 2.632, 12.417], [-6.799, 6.537, 12.385], [6.736, 6.454, 12.373], [-0.019, 2.585, 12.388], [-2.284, 15.826, 14.75], [0.708, 14.547, 14.845], [3.147, 12.964, 14.907], [-5.174, 14.659, 14.936], [-1.746, 12.81, 14.925], [1.171, 10.697, 14.938], [-7.655, 13.036, 14.81], [-4.669, 11.65, 14.748], [-1.543, 9.637, 14.77], [-10.694, 11.099, 14.912], [1.041, 17.692, 14.735], [3.817, 16.437, 14.898], [-5.383, 17.83, 14.775], [0.822, 14.544, 17.841], [3.645, 12.614, 17.87], [-4.848, 14.834, 17.897], [-2.135, 12.918, 17.884], [0.694, 11.244, 17.875], [-7.784, 13.25, 17.811], [-5.006, 11.419, 17.78], [-2.264, 9.574, 17.697], [0.545, 7.892, 17.86], [-7.941, 9.951, 17.787], [-5.152, 8.068, 17.86], [6.644, 14.173, 17.694], [-1.922, 16.295, 17.767], [-0.198, 16.54, 20.518], [2.588, 14.731, 20.518], [5.374, 12.922, 20.518], [-3.137, 15.033, 20.518], [-0.351, 13.224, 20.518], [2.435, 11.415, 20.518], [-6.076, 13.525, 20.518], [-3.29, 11.717, 20.518], [-0.504, 9.908, 20.518], [-9.014, 12.018, 20.518], [-6.229, 10.21, 20.518], [-3.443, 8.401, 20.518], [-2.984, 18.348, 20.518], [-1.144, 14.766, 23.217], [1.642, 12.958, 23.217], [-6.868, 15.068, 23.217], [-4.082, 13.259, 23.217], [-1.296, 11.45, 23.217], [1.49, 9.642, 23.217], [-7.021, 11.752, 23.217], [-4.235, 9.943, 23.217], [-1.449, 8.134, 23.217], [-9.96, 10.244, 23.217], [1.795, 16.273, 23.217], [4.581, 14.465, 23.217], [-3.93, 16.575, 23.217]]}, "work_of_adhesion_is_capped": "The calculated work to part is larger than the metal's own work of cohesion, so the work of adhesion is the latter. The work to part is the interface's, and a margin of under about 0.1 J/m² doesn't settle which would break first.", "notes_on_the_results": {"warnings": ["Relaxed from where they part, the two sides would give 1.84 J/m². The work to part is less, since a side lies lower when it's relaxed as it was first made."]}, "run_times": ["search of a film's placings with PET-MAD (136 atoms): 110 s on 16 vCPUs (Intel Xeon).", "r²SCAN+rVV10 relaxation of a slab, 5 runs (52 to 136 atoms): 85 to 665 s each on 16 vCPUs (AMD EPYC)."]}